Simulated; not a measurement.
{"formula": "CaLaCrMoO6", "space_group": "Pc", "property": "piezoelectric response", "method": {"name": "r²SCAN+U (U = 1 eV on Cr and 2.7 eV on Mo), from the Berry phases and stresses of strained cells, the Born charges and the vibrations at Γ, at 0 K, with those charges from Berry phases, and with the electronic permittivity in HSE06, in its magnetic order", "program": "dft", "known_error": "In our tests of r²SCAN on three crystals like wurtzite, d₃₃ was 2 to 20% from the measured one, and a soft crystal's coefficients, or those whose electrons' and atoms' parts largely cancel, can be much further off; none of those tests was on a magnet."}, "notes": ["Perturbation theory here doesn't take r²SCAN with spin, so the electronic permittivity, on which k² and g rest in part, is HSE06's. In our tests HSE06's electronic permittivity was 5% below the measured one in MnO, and 7 to 25% below PBEsol+U's in four oxides.", "The coefficients are the independent ones of one domain, in Voigt's notation, with x along a and y in the plane of a and b. e is for a held strain, and d for a free crystal. Both change sign in the inverted crystal.", "The remaining notes are on the crystal's structure and ground state.", "The gap in r²SCAN+U may be too narrow, but a U on Mo or W can also open a gap in a crystal that is really a metal.", "r²SCAN+U can choose the wrong magnetic order, or give one to a crystal that really has none."], "structure": {"cell": {"a": 5.518, "b": 5.595, "c": 9.573, "beta": 125.93}, "sites": [["Ca", "2a", 0, 0.2031, 0], ["La", "2a", 0.4812, 0.286, 0.5042], ["Cr", "2a", 0.7375, 0.2502, 0.2511], ["Mo", "2a", 0.2393, 0.2497, 0.7524], ["O", "2a", 0.0643, 0.0364, 0.2905], ["O", "2a", 0.402, 0.4585, 0.2086], ["O", "2a", 0.4889, 0.0307, 0.7067], ["O", "2a", 0.5761, 0.2661, 1.0029], ["O", "2a", 0.9111, 0.2274, 0.4996], ["O", "2a", 0.9853, 0.4639, 0.7997]], "relaxed_in": "r²SCAN+U (U = 1 eV on Cr and 2.7 eV on Mo)", "starting_structure": "a calculated one from the Materials Project"}, "values": {"largest_longitudinal_e_C_per_m2": 0.17, "largest_longitudinal_d_pC_per_N": 1.7, "largest_shear_d_pC_per_N": 2.6, "size_of_hydrostatic_d_pC_per_N": 0.4, "largest_longitudinal_g_mV_m_per_N": 10.0, "largest_thickness_coupling_k2_percent": 0.1, "largest_shear_thickness_coupling_k2_percent": 0.2, "largest_clamped_film_e31f_C_per_m2": 0.28, "largest_harvesting_figure_GPa": 0.44, "e_C_per_m2": {"e11": 0.17, "e12": -0.17, "e13": -0.18, "e15": 0.01, "e24": -0.04, "e26": -0.09, "e31": -0.06, "e32": -0.04, "e33": 0.05, "e35": 0.04}, "d_pC_per_N": {"d11": 1.7, "d12": -1.4, "d13": -0.7, "d15": 0.3, "d24": -0.4, "d26": -0.9, "d31": -0.3, "d32": -0.1, "d33": 0.2, "d35": 0.5}, "elastic_constants_GPa": {"C11": 285, "C12": 167, "C13": 115, "C22": 273, "C23": 107, "C33": 342, "C44": 89.4, "C55": 72.3, "C66": 104, "C15": -1.1, "C25": -0.6, "C35": 5.6, "C46": -2.1}}, "ground_state": {"method": "r²SCAN+U", "program": "dft", "energy_above_hull_meV_per_atom": 19, "magnetic_order": "ferrimagnetic"}, "notes_on_the_results": {"notes": ["The longitudinal e is largest in size along (x, y, z) = (−1.00, 0.00, 0.04), at −0.17 C/m². Of that, +0.08 comes from the electrons with the atoms held, and −0.25 from the atoms' shifts, to which the vibration at 170 cm⁻¹ (34% La, 31% O, 17% Ca and 12% Mo, by kinetic energy) gives −0.23.", "A plate's most nearly longitudinal thickness vibration has a coupling k² of up to 0.1%, with the plate's normal along (x, y, z) = (−1.00, 0.00, 0.05). Along it, the static permittivity with the cell held is 19.2, and the stiffness against stretching is 285 GPa. A shear thickness vibration's k² is up to 0.2%, with the normal along (x, y, z) = (0.83, 0.56, 0.04). Its motion is along (x, y, z) = (−0.60, 0.80, 0.03), with an e of 0.15 C/m² in size and a stiffness at zero field of 62.1 GPa. The static permittivity along that normal is 19.9.", "In a film that its substrate holds in the plane, the transverse coefficient e₃₁,f, which is the charge on its faces for a stretch in the plane, is up to 0.28 C/m² in size, with the film's normal along a. With that normal, e₃₁,f is −0.27 C/m² for a stretch along (x, y, z) = (0.00, 1.00, 0.00), against −0.25 for one across that. Of the −0.27, +0.08 comes from the electrons with the atoms held, and −0.35 from the atoms' shifts, to which the vibration at 99 cm⁻¹ (86% La, by kinetic energy) gives −0.29. The harvesting figure e₃₁,f²/ε is up to 0.44 GPa, with the normal along a, where the film's relative permittivity is 19.2.", "In size, the largest longitudinal d is 1.7 pC/N, along a. The largest voltage coefficient g of a plate with electrodes on its faces, which is d over the free crystal's permittivity, both along its normal, is 10.0 mV m/N, along a. The largest shear coefficient of any cut is 2.6 pC/N in size, with the field along (x, y, z) = (0.84, 0.54, 0.00), and the shear in a plane that contains the field. The hydrostatic coefficient, which is the polarisation that an equal pressure on all sides gives, is 0.4 pC/N in size.", "For comparison, the crystal was relaxed again and calculated wholly in PBEsol, with a U of 2.8 eV on Cr and 4.38 eV on Mo. Its volume there is 1.5% smaller. Its gap on the k-mesh is then 1.33 eV. That gives a largest longitudinal e of 0.19 C/m² and d of 2.3 pC/N. That relaxation, and any run in PBEsol with phonons or Berry phases, count in this record's times, but not in its values."]}, "run_times": {"this_property": ["r²SCAN+U finite-difference Γ-point phonons with their ground state (20 atoms, 96 k-points, spin-polarised): 22 min on 16 vCPUs (AMD EPYC).", "r²SCAN+U single point with Berry-phase polarisation, 70 runs (20 atoms, spin-polarised): from 34 s to 1.7 min (both of those: 245 k-points) on 16 vCPUs, summing to 89 min.", "HSE06 single point (20 atoms, 36 k-points, spin-polarised): 4.0 min on 16 vCPUs (AMD EPYC).", "HSE06 DFPT permittivity and Born charges with their ground state (20 atoms, 36 k-points, further k-points of its own for the field's response, spin-polarised): 8.3 min on 32 vCPUs (AMD EPYC).", "PBEsol+U single point, 4 runs (20 atoms, spin-polarised): from 13 s (24 k-points, light settings) to 27 s (36 k-points) on 4 vCPUs (AMD EPYC), summing to 80 s.", "PBEsol+U single point (20 atoms, 160 k-points, spin-polarised): 24 s on 16 vCPUs (AMD EPYC).", "PBEsol+U search for the lowest filling of the orbitals, 2 runs (20 atoms, 12 k-points, spin-polarised, light settings): 13 s to 2.4 min each on 4 vCPUs (AMD EPYC).", "PBEsol+U relaxation (20 atoms, 36 k-points, spin-polarised, 7 steps): 22 s on 16 vCPUs (AMD EPYC).", "PBEsol+U single point with band energies, 3 runs (20 atoms, 160 k-points, spin-polarised): from 24 s (bands at 21 k-points) to 42 s (bands at 99 k-points) on 16 vCPUs (AMD EPYC), summing to 1.7 min.", "PBEsol+U DFPT Γ-point phonons, permittivity and Born charges with their ground state (20 atoms, 96 k-points, further k-points of its own for the field's response, spin-polarised): 4.6 min on 16 vCPUs (AMD EPYC).", "PBEsol+U single point with Berry-phase polarisation, 9 runs (20 atoms, 180 k-points, spin-polarised): 23 to 58 s each on 16 vCPUs (AMD EPYC), summing to 6.0 min.", "Together these used 39 vCPU-hours."]}}